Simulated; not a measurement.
{"formula": "La2Pt7", "space_group": "R-3m", "property": "relaxed structure and formation energy", "method": {"name": "r²SCAN", "program": "our DFT code", "known_error": "On alloys and other crystals with few anions or none in our tests, it missed measured formation enthalpies by 0.05 eV per atom and volumes by 1.5% on average. Its competing phases and elements may have used any of our builds. Put on one zero, their energies agreed within 0.13 meV per atom in nine of ten, but about one magnetic run in fifty ended in another state."}, "notes": ["A learned potential took the relaxation's first steps, and DFT finished it. No distortion of lower symmetry was looked for, except any that an order of spins or orbitals brings, so the crystal may be unstable against one.", "The values with spin–orbit coupling rest on a further run, with no atom moved. All the others leave it out. In our tests on six compounds, our DFT code and VASP differed by 0.01 eV per atom on average in the coupling's effect on the formation energy.", "The hull is built from a list of measured and predicted phases of these elements, in the same method. Most of those were relaxed by a learned potential and then loosely by DFT, which in a few left the potential's cell as it was.", "In our tests the cohesive energies of 22 transition metals missed by 0.4 eV per atom on average, and a compound carries its elements' errors in proportion.", "The states at the Fermi level are averaged over about 0.1 eV.", "A label such as La1 counts that element's sites, in the structure's order.", "The formation energy is relative to double hcp La and fcc Pt."], "structure": {"cell": {"a": 5.462, "c": 39.988}, "sites": [["La", "6c", 0, 0, 0.3528], ["La", "6c", 0, 0, 0.45], ["Pt", "3a", 0, 0, 0], ["Pt", "6c", 0, 0, 0.1117], ["Pt", "6c", 0, 0, 0.222], ["Pt", "9d", 0.5, 0, 0.5], ["Pt", "18h", 0.1651, 0.8349, 0.7226]], "relaxed_in": "r²SCAN", "before_relaxation": {"source": "a calculated one from the Alexandria database", "space_group": "R-3m", "cell": {"a": 5.491, "c": 40.279}, "sites": [["La", "6c", 0, 0, 0.3527], ["La", "6c", 0, 0, 0.4501], ["Pt", "3a", 0, 0, 0], ["Pt", "6c", 0, 0, 0.1116], ["Pt", "6c", 0, 0, 0.2222], ["Pt", "9d", 0.5, 0, 0.5], ["Pt", "18h", 0.1651, 0.8349, 0.7223]]}}, "values": {"formation_energy_eV_per_atom": -0.962, "energy_above_hull_meV_per_atom": 0, "cohesive_energy_eV_per_atom": 6.25, "band_gap_eV": 0.0, "states_at_fermi_level_per_eV_per_atom": 0.85, "unenhanced_sommerfeld_coefficient_mJ_per_K2_per_mol_of_atoms": 2.0, "density_g_per_cm3": 15.85, "volume_Å3_per_atom": 19.13, "magnetic_order": "none", "formation_energy_with_spin_orbit_eV_per_atom": -0.933, "band_gap_with_spin_orbit_eV": 0.0, "states_at_fermi_level_with_spin_orbit_per_eV_per_atom": 0.82, "dimensions_of_bonding": 3, "is_polar": false, "nearest_neighbours_Å": {"Pt–Pt": 2.71, "La–Pt": 3.1}, "neighbours": {"La1": "12 Pt (6 at 3.10, 3 at 3.25 and 3 at 3.40 Å) and 4 La (3 at 3.52 and 1 at 3.88 Å)", "La2": "18 Pt (6 at 3.16, 6 at 3.39 and 6 at 3.65 Å) and 2 La at 3.88 and 4.00 Å", "Pt1": "6 Pt at 2.74 Å and 6 La at 3.25 Å [icosahedron]", "Pt2 and Pt3": "9 Pt (6 at 2.71 to 2.74 and 3 at 3.15 Å) and 3 La at 3.16 Å", "Pt4": "8 Pt (2 at 2.71, 2 at 2.72 and 4 at 2.73 Å) and 4 La at 3.39 Å [icosahedron]", "Pt5": "7 Pt (3 at 2.71, 2 at 2.74 and 2 at 2.76 Å) and 5 La (2 at 3.10, 1 at 3.40 and 2 at 3.65 Å) [icosahedron]"}, "lowest_mixture_of_other_formulas": [{"formula": "LaPt5", "space_group": "P6/mmm", "share_of_atoms": 0.597, "formation_energy_eV_per_atom": -0.83, "structure_is_from": "the Materials Project"}, {"formula": "La7Pt16", "space_group": "I-42m", "share_of_atoms": 0.404, "formation_energy_eV_per_atom": -1.148, "structure_is_by_analogy": true}], "energy_above_that_mixture_meV_per_atom": -4}, "notes_on_the_results": {"notes": ["An estimate puts this formula's other structure higher. It rests on a stored DFT result in VASP's r²SCAN, shifted by a fit to the scale of our DFT code's r²SCAN. Only the shift depends on a structure that a learned potential relaxed. The nearest is in space group P6_3/mmc, and is estimated to lie about 5 meV per atom higher.", "The relaxed crystal is itself among the listed phases, one built by analogy with a form of La₂Ni₇.", "No lower state came from starting with parallel or opposed spins."]}, "run_times": {"relaxation_and_ground_state": ["The learned potential PET-MAD, first guess at the structure, which DFT may not use (18 atoms): 11 s on 4 vCPUs (Intel Xeon).", "Our DFT code, r²SCAN single point, 4 runs (18 atoms): from 10 s (100 k-points, light settings) to 24 s (49 k-points, spin-polarised) on 4 vCPUs (AMD EPYC), summing to 55 s.", "Our DFT code, r²SCAN single point, 18 runs: from 8 s (18 atoms, 100 k-points, spin-polarised, light settings) to 63 s (36 atoms, 64 k-points, spin-polarised, light settings) on 16 vCPUs, summing to 4.5 min.", "Our DFT code, r²SCAN relaxation (18 atoms, 121 k-points, 4 steps): 13 s on 16 vCPUs (AMD EPYC).", "Our DFT code, r²SCAN single point with band energies (18 atoms, 147 k-points, bands at 94 k-points): 21 s on 16 vCPUs (AMD EPYC).", "Our DFT code, r²SCAN single point with density of states (18 atoms, 64 k-points, 512-point k-mesh for the density of states): 12 s on 16 vCPUs (Intel Xeon).", "Our DFT code, r²SCAN+SOC single point with density of states (18 atoms, 64 k-points, 512-point k-mesh for the density of states): 50 s on 16 vCPUs (Intel Xeon).", "Together these used 1.7 vCPU-hours."]}}